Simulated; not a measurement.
{"formula": "CsTe2O6", "space_group": "Fd-3m", "property": "optical response and colour of a metal", "method": {"name": "r²SCAN", "program": "dft", "known_error": "In our tests on 21 metals, its reflectance near 633 nm missed the measured one by 4 percentage points in the median, but by 19 to 28 in copper, TiN and AuAl₂, and in an earlier test by 38 in VN."}, "notes": ["The spectrum is that of independent particles, without local fields or spin–orbit coupling. The free electrons' damping isn't calculated, but taken as 0.1 eV. The transitions between bands are smeared by 0.1 eV, and their lifetimes, which would smooth peaks and dips, are left out.", "A reflectance is a flat surface's at normal incidence, and the colour is that of its mirror reflection in daylight. They and ε are means over polarisations. The film is free-standing and has that mean ε, and the sunlight is AM1.5G. The sphere is far smaller than the wavelength, and a value for a range is a mean over photon energy. The dip is the lowest clear local minimum from 390 to 750 nm, and its place is only rough.", "The remaining notes are on the crystal's structure and ground state.", "A measured crystal that otherwise matches it is reported with a distortion to a lower symmetry, which the calculated one lacks.", "A real form can lie above another if it is made at high pressure or temperature. DFT can also misrank two forms, as r²SCAN puts rutile above anatase, and hcp Co above bcc."], "caution": "Some of these results are doubtful; see the notes after them.", "values": {"unscreened_plasma_energy_of_free_electrons_eV": null, "lowest_plasmon_eV": null, "interband_onset_eV": null, "reflectance_percent": {"450 nm": 4, "550 nm": 1, "633 nm": 31, "650 nm": 37}, "permittivity_at_633_nm": {"ε1": -0.45, "ε2": 0.89}, "dip_in_reflectance": {"wavelength_nm": 530, "reflectance_percent": 1}, "interband_ε2": {"0.5 eV": 13, "0.75 eV": 12, "1 eV": 16, "1.25 eV": 9.8, "1.5 eV": 3.6, "2 eV": 0.77, "3 eV": 0.17, "5 eV": 1.8}, "plasmonic_quality_−ε1/ε2_at_633_nm": 0.5, "colour_CIELAB": {"L*": 31, "a*": 50, "b*": 16, "C*": 52}, "sunlight_absorbed_by_an_opaque_piece_percent": 66, "daylight_through_a_10_nm_film_percent": 95, "absorption_of_a_small_sphere_in_water_um2_per_um3": {"400 to 700 nm": 8.0, "700 to 1350 nm": 29}, "mean_interband_ε2_from_800_to_2500_nm": 11}, "structure": {"origin_choice": 2, "cell": {"a": 10.445}, "sites": [["Cs", "8a", 0.125, 0.125, 0.125], ["Te", "16d", 0.5, 0.5, 0.5], ["O", "48f", 0.4332, 0.125, 0.125]], "relaxed_in": "r²SCAN", "starting_structure": "a calculated one from the Materials Project"}, "ground_state": {"method": "r²SCAN", "program": "dft", "energy_above_hull_meV_per_atom": 9, "magnetic_order": "none"}, "notes_on_the_results": {"notes": ["In this method it is a semimetal, whose few free carriers depend on how the Fermi level is smeared. Their plasma energy comes out about 1.4 eV, which is too rough to count as a value, and the plasmon gets none either.", "Up to 8 eV, the mean ε₂ of the transitions between bands has local peaks of 17 at 1.0 eV, 1.9 at 4.9 eV and 1.6 at 6.0 eV. It is already over 1 at 0.3 eV, the lowest energy that is looked at, so no onset is given. But it falls under 1 higher up. Counting only energies below 5 eV, it stays there longest from 1.91 eV, and that stretch ends at 4.19 eV.", "Between 0.5 and 5 eV, a small sphere of it in water absorbs with its most prominent peak at 1.64 eV, where its cross-section for each volume is 67 μm² per μm³ and ε is −2.6 + 2.3i. The sphere's plasmon needs ε₁ near −3.5 and a small ε₂.", "The remaining notes are on the crystal's structure and ground state.", "The crystal lies 9 meV per atom above another structure of this formula, a measured one (COD 4326104) in space group R-3m.", "The ground state's bands, in r²SCAN, touch or overlap only slightly, and that functional can close a real gap."]}, "run_times": {"this_property": ["r²SCAN single point with independent-particle optics (18 atoms, 5×5×5 k-mesh, 163 bands, k·p interpolation between the k-points): 35 s on 4 vCPUs (AMD EPYC)."]}}